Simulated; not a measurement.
{"material": "amorphous SiO₂/largely crystalline HfO₂ with an oxide layer of 50% Rb and 50% Zr", "family": "dipole layers between amorphous silica and largely crystalline hafnia", "design": {"dopant": "Rb", "codopant": "Zr", "share": 50}, "added_cations_1e14_per_cm2": {"Rb": 3.63, "Zr": 3.63}, "method": "Learned potentials made this structure. NEP89 quenched the two films, and PET-MAD relaxed them, and then, with every mass set to 25 u, melted the middle of the stack at 5000 K, held it at 3200 K for 4.5 ps, cooled it to 1400 K in 9 ps and then to 100 K, and relaxed it. r²SCAN at 500 eV (PAW, Γ point, dipole correction) then relaxed it for up to 12 steps, towards 0.12 eV/Å. Atoms tagged 0 stayed where the potentials put them, and those tagged 2 moved as one body. The undoped stacks' and crystalline oxides' values were calculated beforehand in the DFT code, with the same PAW files. A threshold shift is the vacuum step of a blank, which is the same stack with a layer of HfO₂, less this stack's.", "check_against_measurements": "This method missed its check: for six elements, differences between mean shifts were 0.32 V off, where 0.25 was allowed and predicting no change gives 0.44. That supports a large change's direction, and not its size. The other quantities are unchecked. No measured shift was compared for Rb. No measured shift was compared for Zr.", "limits": "There is no silicon channel, gate metal or fixed charge, and the layer was put at the interface by hand. The potentials have no explicit long-range electrostatics. PET-MAD's energies favour large dipoles more than r²SCAN's do, so it probably exaggerates differences between layers. The slab's free faces can set its gap. The melt's height is fixed by an assumed volume for each oxide, which the added thickness mostly repeats.", "note": "This is one small glass. Its step scatters from glass to glass by 0.6 to 1.2 V, depending on the layer, so only the mean of many is a prediction. A state's shares are as the DFT code divides it among the atoms, and another division would give other shares.", "zero_of_the_shifts": "The blank only adds HfO₂ to HfO₂, which should shift nothing, yet its vacuum step lies 0.26 ± 0.05 V from that of the stack with no layer, for an unknown cause. So the zero of these shifts is unsure by about that much, and those from the blank were mostly more negative than the measured ones.", "threshold_shift_of_all_cells_V": {"mean": -1.13, "standard_error": 0.084, "cells": 127, "mean_from_the_stack_with_no_layer": -0.869}, "r2SCAN": {"vacuum_step_hafnia_less_silica_eV": -1.912, "slab_gap_eV": 3.716, "highest_filled_state_shares": {"Si": 0.05, "O": 0.95, "Hf": 0.0, "Zr": 0.0, "Rb": 0.0}, "lowest_empty_state_shares": {"Si": 0.02, "O": 0.52, "Hf": 0.19, "Zr": 0.17, "Rb": 0.1}, "threshold_shift_V": 0.52, "largest_force_left_eV_per_angstrom": 0.075, "dopants": {"Rb": {"effective_coordination_number": 5.93, "oxygen_bond_angstrom": 3.117, "share_of_its_oxygens_on_Si": 0.67, "share_of_its_oxygens_on_Hf": 0.29}, "Zr": {"effective_coordination_number": 4.72, "oxygen_bond_angstrom": 2.058, "share_of_its_oxygens_on_Si": 0.5, "share_of_its_oxygens_on_Hf": 0.44}}, "Si_O_Si_bridges": 44, "oxygens_on_one_Si": 9, "O_O_bonds": 0}, "structure_from_the_learned_potentials": {"cell_angstrom": [10.5, 10.5, 29.0], "elements": "Si O O O O O O O O O Si Si O Si O O O O O Si O O Si Si Si O O Si O O O O O Si Si Si Si O O O Si O Si O O Si O Si O O O O O O O Si Si O O Si O Si Si O O Si O O O O O Si Hf Hf O Hf Hf O O O Hf O Hf O O O O O O O O O O O Hf Hf O O O O O O O O O O O Hf O O O Hf O Hf Hf O Hf O O Hf O Hf Hf O O Hf O O Hf O O Hf Hf O Hf O O O Hf O Hf O O Hf O O O Zr O O Rb O Rb Zr O O Zr Zr Rb O Rb O", "tags": "010010000000111110100001100110100011110101010110101010110010011000011110111212122212222222211122112221121221121212111212122211122111212111121221111111111111111111", "positions_angstrom": [[1.001, 0.464, 6.087], [0.982, 9.496, 9.981], [0.733, 9.462, 5.46], [10.414, 1.648, 5.746], [2.913, 9.194, 12.059], [9.079, 9.995, 8.424], [3.467, 5.588, 7.299], [7.79, 6.24, 5.099], [2.524, 7.428, 5.474], [0.857, 7.606, 7.412], [3.625, 1.691, 6.551], [9.263, 5.832, 5.682], [9.261, 1.945, 12.252], [4.521, 9.498, 12.426], [6.947, 3.211, 12.704], [9.074, 4.369, 11.534], [7.499, 6.618, 11.164], [1.061, 4.887, 7.649], [2.649, 0.998, 10.667], [0.24, 6.236, 8.042], [2.949, 3.075, 7.037], [9.174, 3.035, 7.779], [0.988, 7.881, 5.81], [8.875, 5.818, 10.539], [2.427, 3.884, 11.066], [4.939, 6.402, 5.151], [7.831, 2.153, 5.721], [0.134, 1.666, 11.442], [10.244, 6.213, 9.57], [4.55, 7.909, 7.231], [4.988, 1.885, 9.89], [6.599, 3.22, 7.779], [0.977, 0.293, 7.693], [2.572, 4.368, 7.912], [8.081, 2.984, 11.665], [0.066, 10.462, 8.97], [0.863, 5.477, 15.226], [7.493, 9.039, 10.29], [10.41, 6.859, 5.089], [5.587, 8.287, 11.996], [3.802, 6.824, 6.266], [7.818, 2.495, 10.126], [9.294, 2.764, 6.155], [8.05, 4.902, 9.368], [5.089, 1.95, 5.883], [6.496, 7.818, 10.734], [2.734, 4.029, 9.493], [7.906, 3.385, 8.756], [1.0, 3.085, 11.477], [3.947, 0.714, 7.784], [4.679, 0.668, 12.373], [9.305, 6.053, 7.306], [10.355, 1.285, 9.902], [6.349, 5.993, 7.261], [2.12, 5.29, 11.762], [4.093, 1.605, 11.177], [7.565, 9.588, 8.755], [6.233, 4.165, 5.324], [2.164, 6.435, 15.395], [6.339, 5.727, 5.654], [6.504, 0.295, 8.529], [4.967, 0.452, 9.036], [1.928, 10.125, 11.165], [2.498, 0.951, 5.639], [7.126, 8.416, 7.736], [6.422, 2.822, 6.192], [9.533, 4.225, 5.429], [10.127, 6.204, 14.342], [5.611, 7.198, 9.538], [3.64, 3.07, 11.808], [4.599, 9.818, 10.088], [5.906, 7.376, 7.966], [1.795, 2.713, 19.774], [8.75, 2.756, 19.78], [0.075, 4.098, 20.251], [8.801, 6.985, 23.482], [5.369, 7.963, 19.718], [1.797, 8.239, 21.898], [3.585, 9.371, 20.069], [1.8, 0.265, 22.092], [3.55, 9.652, 22.381], [5.299, 8.24, 21.9], [6.977, 5.339, 18.371], [0.053, 5.835, 23.905], [3.549, 3.028, 23.853], [8.8, 5.513, 22.096], [0.05, 8.275, 23.854], [5.298, 2.989, 21.896], [7.046, 3.027, 23.852], [7.049, 8.278, 23.857], [3.551, 0.588, 23.906], [8.811, 4.189, 18.393], [3.58, 4.117, 20.267], [0.081, 6.859, 19.962], [3.55, 4.4, 22.381], [0.05, 9.65, 22.384], [6.733, 0.24, 16.286], [5.592, 9.156, 18.063], [0.05, 3.027, 23.85], [7.049, 0.588, 23.911], [1.8, 2.99, 21.896], [7.079, 6.824, 19.856], [1.855, 4.176, 18.345], [3.55, 5.838, 23.908], [5.199, 6.557, 18.15], [8.799, 8.24, 21.9], [5.302, 0.264, 22.092], [10.472, 0.186, 18.659], [1.969, 6.732, 18.102], [5.299, 5.514, 22.093], [1.132, 4.194, 14.299], [7.049, 9.65, 22.386], [7.444, 5.437, 16.385], [1.801, 6.985, 23.48], [5.272, 2.677, 19.755], [3.479, 1.6, 20.0], [7.078, 0.183, 18.385], [8.799, 0.263, 22.097], [3.557, 6.832, 20.095], [5.3, 1.735, 23.48], [7.3, 8.059, 15.423], [8.8, 1.736, 23.481], [5.299, 6.985, 23.482], [7.048, 5.839, 23.906], [1.579, 9.272, 18.301], [3.472, 0.12, 18.447], [5.234, 4.056, 18.239], [0.05, 0.588, 23.907], [1.801, 1.737, 23.479], [0.004, 5.276, 16.571], [0.022, 9.397, 20.273], [1.804, 7.962, 19.849], [7.048, 4.401, 22.381], [7.029, 9.372, 20.199], [0.051, 4.401, 22.381], [7.038, 1.59, 19.892], [6.996, 4.099, 20.189], [0.036, 1.601, 20.061], [8.775, 8.036, 19.763], [1.802, 5.515, 22.09], [0.05, 5.327, 18.597], [3.546, 8.279, 23.851], [8.799, 2.989, 21.898], [3.59, 5.37, 18.687], [8.804, 9.423, 18.304], [9.835, 6.62, 11.784], [0.04, 8.325, 16.075], [5.682, 9.199, 15.864], [5.164, 1.221, 18.218], [4.743, 9.351, 14.063], [5.304, 5.375, 12.932], [3.464, 9.554, 16.535], [9.127, 8.951, 12.944], [1.89, 8.123, 16.526], [8.894, 6.75, 18.088], [1.75, 1.27, 18.14], [8.796, 6.875, 16.032], [0.253, 5.121, 12.562], [8.088, 2.778, 15.438], [0.812, 0.364, 12.19], [3.311, 1.76, 14.811], [8.866, 1.409, 18.121]]}, "structure_after_r2SCAN": {"cell_angstrom": [10.5, 10.5, 29.0], "elements": "Si O O O O O O O O O Si Si O Si O O O O O Si O O Si Si Si O O Si O O O O O Si Si Si Si O O O Si O Si O O Si O Si O O O O O O O Si Si O O Si O Si Si O O Si O O O O O Si Hf Hf O Hf Hf O O O Hf O Hf O O O O O O O O O O O Hf Hf O O O O O O O O O O O Hf O O O Hf O Hf Hf O Hf O O Hf O Hf Hf O O Hf O O Hf O O Hf Hf O Hf O O O Hf O Hf O O Hf O O O Zr O O Rb O Rb Zr O O Zr Zr Rb O Rb O", "tags": "010010000000111110100001100110100011110101010110101010110010011000011110111212122212222222211122112221121221121212111212122211122111212111121221111111111111111111", "positions_angstrom": [[1.001, 0.464, 6.087], [0.943, 9.452, 9.962], [0.733, 9.462, 5.46], [10.414, 1.648, 5.746], [2.865, 9.109, 12.022], [9.079, 9.995, 8.424], [3.467, 5.588, 7.299], [7.79, 6.24, 5.099], [2.524, 7.428, 5.474], [0.857, 7.606, 7.412], [3.625, 1.691, 6.551], [9.263, 5.832, 5.682], [9.243, 1.896, 12.238], [4.462, 9.403, 12.439], [6.91, 3.121, 12.675], [9.032, 4.326, 11.528], [7.541, 6.639, 11.162], [1.061, 4.887, 7.649], [2.638, 0.927, 10.663], [0.24, 6.236, 8.042], [2.949, 3.075, 7.037], [9.174, 3.035, 7.779], [0.988, 7.881, 5.81], [8.888, 5.795, 10.543], [2.419, 3.825, 11.07], [4.939, 6.402, 5.151], [7.831, 2.153, 5.721], [0.112, 1.615, 11.43], [10.234, 6.222, 9.573], [4.55, 7.909, 7.231], [4.987, 1.832, 9.924], [6.599, 3.22, 7.779], [0.977, 0.293, 7.693], [2.572, 4.368, 7.912], [8.062, 2.932, 11.648], [0.061, 10.441, 8.955], [0.548, 5.116, 15.281], [7.486, 9.046, 10.292], [10.41, 6.859, 5.089], [5.586, 8.264, 11.991], [3.802, 6.824, 6.266], [7.817, 2.466, 10.104], [9.294, 2.764, 6.155], [8.047, 4.893, 9.376], [5.089, 1.95, 5.883], [6.505, 7.812, 10.726], [2.728, 4.027, 9.502], [7.906, 3.385, 8.756], [0.979, 3.03, 11.451], [3.947, 0.714, 7.784], [4.634, 0.566, 12.394], [9.305, 6.053, 7.306], [10.351, 1.256, 9.89], [6.349, 5.993, 7.261], [2.123, 5.192, 11.846], [4.08, 1.522, 11.191], [7.565, 9.588, 8.755], [6.233, 4.165, 5.324], [1.836, 6.093, 15.454], [6.339, 5.727, 5.654], [6.504, 0.295, 8.529], [4.964, 0.426, 9.027], [1.897, 10.063, 11.14], [2.498, 0.951, 5.639], [7.126, 8.416, 7.736], [6.422, 2.822, 6.192], [9.533, 4.225, 5.429], [9.826, 5.854, 14.392], [5.629, 7.171, 9.539], [3.608, 2.982, 11.818], [4.59, 9.767, 10.042], [5.906, 7.376, 7.966], [1.479, 2.328, 19.804], [8.442, 2.377, 19.815], [-0.243, 3.703, 20.278], [8.488, 6.572, 23.516], [5.06, 7.584, 19.741], [1.484, 7.826, 21.931], [3.288, 8.975, 20.089], [1.487, -0.149, 22.126], [3.236, 9.238, 22.415], [4.986, 7.826, 21.933], [6.654, 4.959, 18.4], [-0.26, 5.422, 23.939], [3.236, 2.615, 23.886], [8.487, 5.099, 22.13], [-0.263, 7.862, 23.888], [4.985, 2.575, 21.93], [6.732, 2.614, 23.885], [6.736, 7.864, 23.891], [3.238, 0.175, 23.94], [8.489, 3.824, 18.437], [3.268, 3.716, 20.297], [-0.223, 6.462, 20.017], [3.237, 3.987, 22.415], [-0.263, 9.236, 22.418], [6.495, -0.088, 16.353], [5.308, 8.781, 18.086], [-0.263, 2.613, 23.884], [6.736, 0.174, 23.944], [1.487, 2.576, 21.93], [6.779, 6.44, 19.863], [1.54, 3.808, 18.393], [3.237, 5.424, 23.942], [4.874, 6.186, 18.193], [8.486, 7.826, 21.933], [4.988, -0.15, 22.126], [10.166, -0.188, 18.707], [1.655, 6.368, 18.138], [4.986, 5.101, 22.126], [0.901, 3.89, 14.302], [6.736, 9.237, 22.42], [7.135, 5.092, 16.425], [1.488, 6.571, 23.513], [4.96, 2.292, 19.79], [3.158, 1.204, 20.034], [6.786, -0.191, 18.439], [8.486, -0.15, 22.13], [3.239, 6.434, 20.145], [4.987, 1.322, 23.513], [6.994, 7.715, 15.473], [8.486, 1.322, 23.515], [4.986, 6.572, 23.516], [6.735, 5.425, 23.94], [1.283, 8.908, 18.344], [3.161, -0.246, 18.486], [4.929, 3.682, 18.279], [-0.263, 0.174, 23.94], [1.488, 1.323, 23.513], [-0.311, 4.862, 16.604], [-0.281, 9.0, 20.304], [1.492, 7.574, 19.878], [6.735, 3.987, 22.415], [6.715, 8.975, 20.24], [-0.262, 3.987, 22.414], [6.73, 1.207, 19.941], [6.68, 3.708, 20.227], [-0.272, 1.206, 20.118], [8.476, 7.648, 19.791], [1.489, 5.101, 22.123], [-0.27, 4.95, 18.632], [3.233, 7.865, 23.885], [8.486, 2.576, 21.931], [3.273, 4.997, 18.732], [8.501, 9.049, 18.351], [9.872, 6.536, 11.835], [-0.258, 7.997, 16.09], [5.409, 8.911, 15.899], [4.859, 0.842, 18.274], [4.578, 9.182, 14.067], [5.278, 5.279, 12.841], [3.175, 9.194, 16.555], [9.008, 8.807, 13.027], [1.582, 7.79, 16.558], [8.63, 6.394, 18.11], [1.43, 0.906, 18.175], [8.482, 6.525, 16.053], [0.219, 4.993, 12.575], [7.772, 2.454, 15.402], [0.801, 0.32, 12.19], [2.647, 1.464, 14.585], [8.568, 1.044, 18.177]]}, "run_times": ["melt and quench of 2 cells with the learned potential PET-MAD, 64 runs (162 atoms): 2,123 to 4,220 s each on 4 vCPUs (AMD EPYC, Intel Xeon).", "r²SCAN relaxation, 127 runs (162 atoms): 100 to 1,238 s each on 16 vCPUs (AMD EPYC, Intel Xeon).", "HSE06 single point, 4 runs (162 atoms): 411 to 592 s each on 16 vCPUs (AMD EPYC)."]}